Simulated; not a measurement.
{"subject": "Segregation of Al in place of Rh to the Σ5 (310)[001] symmetric tilt boundary of RhAl (CsCl type)", "series": ["Guests in place of Rh at the Σ5 (310)[001] symmetric tilt boundary of RhAl (CsCl type), in which the guest changes", "Al in place of Rh at the grain boundaries of RhAl (CsCl type), in which the boundary changes"], "method": "Plane-wave PAW r²SCAN, at a cutoff of 450 eV, with no spin–orbit coupling, zero-point energy or entropy. The periodic cell has 156 sites and one guest for every 0.84 nm² of the boundary, 8.9 Å from its images. Its size is fixed, and its second boundary, whose atoms are held, is 12.7 Å away. The learned potential PET-MAD proposed forms at the boundary from 34 starts. r²SCAN relaxed 5 of those forms, mostly the likeliest to be lowest. The perfect crystal, in a cell of 128 sites, was searched likewise. A guest beside a vacancy wasn't tried, and a large one may lie lower there. Relaxations ran to 0.015 eV/Å, looser than the program's default, on 5 k-points with a Gaussian smearing of 0.25 eV. Each energy is a single point on 27 k-points, at a smearing of 0.15 eV, with a search for lower electronic states, extrapolated to no smearing. In those the program solves a few k-points and interpolates to the rest, which isn't its default, and the search's trials take a coarser mesh. The other cells' meshes are about as dense. The other methods are such single points on r²SCAN's lowest structures, scaled to their own volume of RhAl: PBEsol (360 eV, lengths × 0.9977) and RPBE (360 eV, lengths × 1.0142). Neighbours are an element's atoms up to 1.25 times as far as its nearest. A Bader charge is left out where the program warned that the basins are ill-defined. A segregation energy is a form's energy less that of the guest's lowest form in the perfect crystal, so a negative one means that the boundary binds it. Whether the guest would dissolve or precipitate isn't tested.", "known_errors": "In our tests on 6 cases in conducting compounds, twice the area moved the lowest segregation energy by 0.03 eV on average (3% of the mean size, and at most 0.05 eV), and the change in the work of separation by 0.02 eV on average (2% of the mean size, and at most 0.03 eV). Harder searches on other potentials found a form over 0.05 eV lower, in the bulk or at the boundary, in 1 of 20 random cases, and on the faces in 1 of 20. The wider cells were of NiAl, RuAl and TiN, the searches were in those, ZrN and TaN, and neither had a silicide or an antisite.", "lab_check": "Too few measurements could be compared to pass or fail our segregation energies in conducting compounds. Against the only one, a loosely measured free energy in NiAl, r²SCAN bound the guest too strongly, by 438% of the measured size.", "clean_boundary": {"method": "r²SCAN", "crystal": "CsCl type", "sigma": 5, "disorientation_deg": 36.87, "energy_J_m2": 1.503, "excess_volume_A": 0.47, "work_of_separation_J_m2": 3.5, "roomiest_hole_radius_A": 2.24, "roomiest_hole_radius_in_the_bulk_A": 1.67, "repeat_in_coincidence_cells": 1, "found_by": "A search of 1,000 trials on interatomic potentials, ranked by the learned PET-MAD, varied the grains' slide, the boundary's number of atoms and its repeat, at the crystal's composition. r²SCAN relaxed the lowest candidates, and this is the lowest of those that ended soundly, or the simplest that ties with it."}, "in_the_perfect_crystal": [{"form": "in place of Rh", "r²SCAN": {"site_without_the_guest": {"neighbours": "8 Al at a mean 2.58 Å and 6 Rh at a mean 2.98 Å", "Voronoi_volume_A3": 13.2}, "guest_to_neighbours_A": {"Al": [2.65, 2.65, 2.65, 2.65, 2.65, 2.65, 2.65, 2.65], "Rh": [2.93, 2.93, 2.93, 2.93, 2.93, 2.93]}, "guest_Voronoi_volume_A3": 13.8, "largest_move_of_the_host_A": 0.07, "guest_Bader_charge_e": 0.91}}], "at_the_boundary": [{"form": "in place of Rh, 1.3 Å from the plane", "such_places_per_nm2": 7.13, "r²SCAN": {"site_without_the_guest": {"neighbours": "6 Al at a mean 2.56 Å and 5 Rh at a mean 2.87 Å", "Voronoi_volume_A3": 14.3}, "guest_to_neighbours_A": {"Rh": [2.38, 2.8, 2.85, 2.85, 2.92], "Al": [2.67, 2.67, 2.71, 2.71, 2.77, 2.77]}, "guest_Voronoi_volume_A3": 15.1, "largest_move_of_the_host_A": 0.16, "guest_Bader_charge_e": 1.37, "segregation_energy_eV": -2.02}}, {"form": "in place of Rh, on the plane (the roomiest site)", "such_places_per_nm2": 3.56, "r²SCAN": {"site_without_the_guest": {"neighbours": "8 Al at a mean 2.66 Å and 6 Rh at a mean 3.14 Å", "Voronoi_volume_A3": 15.0}, "guest_off_that_site_A": 0.71, "guest_to_neighbours_A": {"Rh": [2.6, 2.6, 2.89, 2.89], "Al": [2.68, 2.68, 2.68, 2.68, 3.12, 3.12, 3.12, 3.12]}, "guest_Voronoi_volume_A3": 16.4, "largest_move_of_the_host_A": 0.23, "guest_Bader_charge_e": 1.38, "segregation_energy_eV": -1.38}}, {"form": "in place of Rh, 2.1 Å from the plane", "such_places_per_nm2": 7.13, "r²SCAN": {"site_without_the_guest": {"neighbours": "8 Al at a mean 2.61 Å and 5 Rh at a mean 2.98 Å", "Voronoi_volume_A3": 13.9}, "guest_to_neighbours_A": {"Rh": [2.54, 2.86, 2.87, 2.97], "Al": [2.66, 2.66, 2.72, 2.72, 2.74, 2.74, 2.81, 2.81]}, "guest_Voronoi_volume_A3": 15.0, "largest_move_of_the_host_A": 0.2, "guest_Bader_charge_e": 1.06, "segregation_energy_eV": -0.78}}, {"form": "in place of Rh, 3.1 Å from the plane (the tightest site)", "such_places_per_nm2": 7.13, "r²SCAN": {"site_without_the_guest": {"neighbours": "8 Al at a mean 2.58 Å and 6 Rh at a mean 3.01 Å", "Voronoi_volume_A3": 13.3}, "guest_to_neighbours_A": {"Al": [2.59, 2.59, 2.63, 2.63, 2.7, 2.7, 2.74, 2.74], "Rh": [2.7, 2.84, 2.9, 2.9, 3.09, 3.32]}, "guest_Voronoi_volume_A3": 14.0, "largest_move_of_the_host_A": 0.13, "segregation_energy_eV": -0.34}}], "lowest_form": {"segregation_energy_eV": {"r²SCAN": -2.02, "PBEsol": -2.0, "RPBE": -1.88}, "agreement": "The methods agree on the sign. In r²SCAN, PBEsol and RPBE the boundary binds the guest. They span 0.14 eV, or 7% of the largest."}, "cohesion": {"method": "The cell is parted at a weak cut, though not the weakest, by 13 Å of vacuum, with a dipole correction, and relaxed. The change in the work of separation is the guest's energy on the faces less that in its lowest form at the boundary (Rice and Wang's measure), so a positive one strengthens it and a negative one embrittles it. This is ideal brittle parting, with no plasticity, and it matters only as far as the guest gathers there. r²SCAN relaxed 1 of the potential's forms on the faces.", "lab_check": "Too few measurements could be compared to pass or fail our changes to cohesion in conducting compounds. r²SCAN had the right sign for 0 of 2 guests that mechanical tests find to strengthen NiAl's boundaries, or for 2 of 2 with the guest left where the cut finds it. No other compound was checked.", "with_the_guest_in_its_lowest_form_on_or_just_under_either_face": {"form": "0.9 Å beneath the outermost plane of a face that ends in Al, though open to the vacuum, with one Rh site left empty on the other face", "r²SCAN": {"site_without_the_guest": {"neighbours": "4 Al at a mean 2.46 Å and 3 Rh at a mean 2.92 Å"}, "guest_to_neighbours_A": {"Rh": [2.45, 2.45, 2.46, 2.46], "Al": [2.79, 2.95, 3.07]}, "largest_move_of_the_host_A": 0.11, "guest_Bader_charge_e": 1.59, "change_in_work_function_eV": -0.23, "segregation_energy_eV": -3.98}, "change_in_work_of_separation_eV_per_guest": {"r²SCAN": -1.96, "PBEsol": -2.07, "RPBE": -1.56}, "at_this_coverage": {"r²SCAN": {"J_m2": -0.37, "percent_of_the_clean_work": -10.7}}, "agreement": "The methods agree on the sign. In r²SCAN, PBEsol and RPBE it lowers the work of this parting, which may not be the easiest. They span 0.51 eV, or 25% of the largest."}, "with_the_guest_left_where_that_cut_finds_it": "the same form"}, "structure": {"about": "The lowest form at the boundary, relaxed in r²SCAN, in Å, from the guest outwards. The boundary is normal to z.", "cell": [[8.936, 0.0, 0.0], [0.0, 9.419, 0.0], [0.0, 0.0, 25.427]], "atoms": "Al 0.00 0.00 0.00; Rh 0.00 0.02 2.38; Al -1.54 0.89 -1.98; Al 1.54 0.89 -1.98; Al -1.56 -2.05 -0.83; Al 1.56 -2.05 -0.83; Al -1.53 1.94 1.25; Al 1.53 1.94 1.25; Rh 0.00 2.64 -0.91; Rh -2.85 -0.05 -0.14; Rh 2.85 -0.05 -0.14; Rh 0.00 -1.03 -2.74; Rh 0.00 -3.02 1.13; Rh -2.97 0.02 2.45; Rh 2.98 0.02 2.45; Al -1.49 -1.91 3.10; Al 1.49 -1.91 3.09; Rh -2.98 2.74 -0.90; Rh 2.98 2.74 -0.90; Rh 0.00 1.78 -3.80; Rh -2.98 -1.07 -2.85; Rh 2.98 -1.07 -2.85; Rh 0.00 -3.83 -1.89; Rh 0.00 2.80 3.27; Rh -2.98 -3.04 1.16; Rh 2.98 -3.04 1.16; Al -1.48 0.89 4.22; Al 1.49 0.89 4.22; Al -1.49 3.65 -2.81; Al 1.49 3.65 -2.81; Al -1.48 4.62 -0.13; Al 1.48 4.62 -0.13; Al -4.47 0.82 -1.85; Al -4.47 -1.92 -0.75; Al -1.49 -0.13 -4.71; Al 1.49 -0.13 -4.71; Al -4.47 1.81 1.17; Al -1.49 -2.91 -3.78; Al 1.49 -2.91 -3.78; Rh -2.99 1.78 -3.81; Rh 3.00 1.78 -3.81; Rh -2.99 -3.85 -1.91; Rh 2.99 -3.85 -1.91; Rh -2.98 2.80 3.27; Rh 2.99 2.80 3.27; Rh 0.00 -1.02 5.16; Al -1.49 4.69 2.48; Al 1.50 4.69 2.48; Rh 0.00 -3.77 4.22; Al -4.46 -1.90 3.10; Rh 0.00 -2.00 -5.67; Rh -2.97 -1.02 5.18; Rh 2.98 -1.02 5.18; Al -4.46 0.88 4.23; Rh 0.00 1.81 6.12; Rh -2.98 -3.77 4.23; Rh 2.98 -3.77 4.23; Al -4.47 3.63 -2.81; Al 4.47 4.64 -0.13; Al -1.49 2.72 -5.69; Al 1.49 2.72 -5.69; Al -4.47 -0.13 -4.72; Al -1.49 3.70 5.15; Al 1.49 3.70 5.15; Al -4.47 -2.92 -3.79; Rh 0.00 4.60 -4.69; Rh 0.00 0.82 -6.59; Rh -2.97 -2.00 -5.69; Rh 2.98 -2.00 -5.69; Al -1.49 -2.87 6.12; Al 1.49 -2.87 6.12; Al -4.46 4.68 2.48; Rh -2.98 1.81 6.12; Rh 2.98 1.81 6.12; Al -1.49 -0.09 7.03; Al 1.49 -0.09 7.03; Rh -2.98 4.60 -4.71; Rh 2.98 4.60 -4.71; Rh -2.98 0.82 -6.60; Rh 2.98 0.82 -6.60; Al -4.47 2.73 -5.70; Al -4.46 3.70 5.16; Al -1.49 -1.05 -7.58; Al 1.49 -1.05 -7.58; Al -1.49 -3.91 -6.60; Al 1.49 -3.91 -6.60; Al -4.47 -2.87 6.12; Rh 0.00 -1.97 8.01; Al -4.47 -0.09 7.04; Rh 0.00 3.66 -7.53; Rh 0.00 4.64 7.03; Al -1.49 2.75 8.01; Al 1.49 2.75 8.01; Rh -2.98 -1.98 8.02; Rh 2.98 -1.98 8.02; Al -1.49 1.76 -8.50; Al 1.49 1.76 -8.50; Al -4.47 -1.05 -7.58; Al -4.47 -3.91 -6.61; Rh -2.98 3.66 -7.54; Rh 2.98 3.66 -7.54; Rh -2.98 4.64 7.03; Rh 2.98 4.64 7.03; Rh 0.00 0.84 8.92; Rh 0.00 -3.00 -8.49; Rh -2.98 0.84 8.92; Rh 2.98 0.84 8.92; Rh 0.00 -0.14 -9.47; Rh -2.98 -3.00 -8.49; Rh 2.98 -3.00 -8.49; Al -4.47 2.75 8.01; Al -4.47 1.76 -8.50; Al -1.49 -3.89 8.93; Al 1.49 -3.89 8.93; Rh -2.98 -0.14 -9.48; Rh 2.98 -0.14 -9.47; Al -1.49 -1.04 9.91; Al 1.49 -1.04 9.91; Rh 0.00 3.68 9.86; Al -1.49 -2.03 -10.25; Al 1.49 -2.03 -10.25; Rh 0.00 2.64 -10.26; Al -4.47 -3.89 8.93; Al -1.49 4.55 -9.61; Al 1.49 4.55 -9.61; Al -4.47 -1.04 9.91; Rh -2.98 3.68 9.86; Rh 2.98 3.68 9.86; Rh -2.98 2.64 -10.26; Rh 2.98 2.64 -10.26; Al -1.49 1.77 10.82; Al 1.49 1.77 10.82; Rh 0.00 -2.99 10.82; Al -4.47 -2.03 -10.25; Al -4.47 4.55 -9.61; Rh -2.98 -2.99 10.82; Rh 2.98 -2.99 10.82; Al -1.49 0.82 -11.55; Al 1.49 0.82 -11.55; Rh 0.00 -0.14 11.80; Al -4.47 1.77 10.82; Rh 0.00 -3.75 -11.55; Rh -2.98 -0.14 11.80; Rh 2.98 -0.14 11.80; Al -4.47 0.82 -11.55; Rh -2.98 -3.75 -11.55; Rh 2.98 -3.75 -11.55; Al -1.49 -2.03 12.57; Al 1.49 -2.03 12.57; Rh 0.00 2.64 12.58; Al -1.49 4.55 11.94; Al 1.49 4.55 11.94; Rh -2.98 2.64 12.58; Rh 2.98 2.64 12.58; Al -4.47 -2.03 12.57; Al -4.47 4.55 11.94"}, "run_times": ["relaxations with the learned potential PET-MAD, which propose the guest's sites, 3 runs (128 to 156 atoms): 60 to 187 s each on 16 vCPUs (AMD EPYC).", "r²SCAN relaxation, 9 runs (128 to 156 atoms): 104 to 785 s each on 8 vCPUs (AMD EPYC, Intel Xeon).", "r²SCAN single point, with a search for lower electronic states, in the DFT code (128 atoms): 32 s on one H100.", "r²SCAN single point, with a search for lower electronic states, in the DFT code, 7 runs (128 to 156 atoms): 31 to 58 s each on one H200.", "PBEsol stresses of the perfect crystal, for its lattice, in the DFT code (2 atoms): 10 s on 16 vCPUs (AMD EPYC).", "PBEsol single point, with a search for lower electronic states, in the DFT code (128 atoms): 138 s on 16 vCPUs (Intel Xeon).", "PBEsol single point, with a search for lower electronic states, in the DFT code (128 atoms): 21 s on one H100.", "RPBE stresses of the perfect crystal, for its lattice, in the DFT code (2 atoms): 8 s on 16 vCPUs (AMD EPYC).", "RPBE single point, with a search for lower electronic states, in the DFT code (128 atoms): 112 s on 16 vCPUs (AMD EPYC).", "RPBE single point, with a search for lower electronic states, in the DFT code, 5 runs (128 to 156 atoms): 17 to 36 s each on one H200.", "r²SCAN single point, with a search for lower electronic states, in the DFT code (156 atoms): 1,532 s on 16 vCPUs (Intel Xeon).", "PBEsol single point, with a search for lower electronic states, in the DFT code, 4 runs (156 atoms): 18 to 37 s each on one H200.", "r²SCAN relaxation, 3 runs (156 atoms): 15 to 18 s each on one H200."]}